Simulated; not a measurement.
{"formula": "Ag3MnSc3Se8", "space_group": "R-3m", "property": "band gap", "method": {"name": "HSE06, without phonons or spin–orbit coupling", "program": "dft", "known_error": "In our tests on 44 magnetic insulators of 3d metals, HSE06 missed the measured gap, mostly an edge of absorption, by 0.7 eV on average, and was usually too wide."}, "notes": ["Whether the gap is direct is judged in the zone of the magnetic cell, which is twice as large as the crystal's primitive cell and folds its bands.", "HSE06 can hold up moments and open a false gap in a compound that is really a metal, as many with one d electron or a mixed valence are.", "The remaining notes are on the crystal's structure and ground state.", "r²SCAN can give a metal moments that are too large, or that the real one lacks, and can choose the wrong order."], "caution": "The crystal's structure or ground state is in some doubt; see the notes after the results.", "values": {"band_gap_eV": 0.15, "gap_type": "indirect", "least_direct_gap_eV": 0.61}, "structure": {"cell": {"a": 7.705, "c": 20.035}, "sites": [["Ag", "9d", 0.5, 0, 0.5], ["Mn", "3a", 0, 0, 0], ["Sc", "9e", 0.5, 0, 0], ["Se", "6c", 0, 0, 0.2578], ["Se", "18h", 0.1568, 0.8432, 0.0735]], "relaxed_in": "r²SCAN", "starting_structure": "a calculated one from the Alexandria database"}, "ground_state": {"method": "r²SCAN", "program": "dft", "energy_above_hull_meV_per_atom": 59, "band_gap_eV": 0.0, "magnetic_order": "antiferromagnetic"}, "notes_on_the_results": {"notes": ["The remaining notes are on the crystal's structure and ground state.", "The ground state's bands, in r²SCAN, touch or overlap only slightly, and that functional can close a real gap."]}, "run_times": {"this_property": ["HSE06 single point with band energies, 3 runs (30 atoms, 16 k-points, spin-polarised): from 99 s (bands at 3 k-points) to 3.1 min (bands at 10 k-points) on 32 vCPUs (AMD EPYC), summing to 6.8 min.", "PBEsol+U single point, 6 runs (30 atoms, 4 k-points, spin-polarised): 13 to 20 s each on 4 vCPUs (AMD EPYC), summing to 1.7 min.", "PBEsol+U search for the lowest filling of the orbitals (30 atoms, 4 k-points, spin-polarised, light settings): 37 s on 4 vCPUs (AMD EPYC).", "Together these used 3.8 vCPU-hours."]}}